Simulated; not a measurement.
{"formula": "Mg2Rh4Si3", "space_group": "Cmce", "property": "electric field gradients and quadrupole couplings", "method": {"name": "r²SCAN", "program": "dft", "known_error": "In our tests on 74 crystals, 83 quadrupole couplings of various elements lay typically 10% from the measured ones, and within 25% four times in five, though small ones can be far off."}, "notes": ["The gradients are for atoms at rest. Vzz is the tensor's principal value of largest size. A coupling is the size of eQVzz/h, for the isotope's tabulated quadrupole moment Q (Stone, IAEA, INDC(NDS)-0833, 2021). A site's number counts its element's sites in the structure's order."], "caution": "Some of these results are doubtful; see the notes after them.", "structure": {"cell": {"a": 5.505, "b": 13.565, "c": 7.048}, "sites": [["Mg", "8f", 0, 0.1057, 0.4231], ["Rh", "8e", 0.25, 0.4445, 0.25], ["Rh", "8f", 0, 0.1805, 0.0311], ["Si", "4a", 0, 0, 0], ["Si", "8e", 0.25, 0.2731, 0.25]], "relaxed_in": "r²SCAN", "starting_structure": "a calculated one from the Alexandria database"}, "values": {"sites": {"Mg": {"Vzz_1e21_V_per_m2": -0.48, "asymmetry": 0.59, "Vzz_axis": "at 35° to its shortest bond (to Rh)", "isotope": "25Mg", "quadrupole_coupling_size_MHz": 2.33, "highest_NQR_line_MHz": 0.659}, "Rh1": {"Vzz_1e21_V_per_m2": -10.8, "asymmetry": 0.67}, "Rh2": {"Vzz_1e21_V_per_m2": -6.8, "asymmetry": 0.69}, "Si1": {"Vzz_1e21_V_per_m2": -4.11, "asymmetry": 0.54}, "Si2": {"Vzz_1e21_V_per_m2": 4.04, "asymmetry": 0.01}}}, "ground_state": {"method": "r²SCAN", "program": "dft", "energy_above_hull_meV_per_atom": 42, "magnetic_order": "none"}, "notes_on_the_results": {"notes": ["At Rh1, Rh2, Si1 and Si2, a coarser mesh of k-points may change the gradient by up to a quarter, or by 0.04 × 10²¹ V/m² where it is small."]}, "run_times": {"this_property": ["r²SCAN single point with electric field gradients, 2 runs (18 atoms): 13 s (360 k-points) and 22 s (756 k-points) on 16 vCPUs (AMD EPYC)."]}}